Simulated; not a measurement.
{"formula": "Lu3(SeO3)4F", "space_group": "P6_3", "property": "effective masses", "method": {"name": "r²SCAN without spin–orbit coupling or phonons, as the bare bands' conductivity masses, averaged over each edge's carriers at 300 K", "program": "The DFT code and BoltzTraP2 26.3.1"}, "notes": ["A carrier's mass is the harmonic mean over directions.", "The distance to the next band is the least at one k-point, among the states within 0.1 eV of the edge.", "Spin–orbit coupling on its heavy atoms can change the masses markedly.", "r²SCAN puts lutetium's filled 4f level too high, so it may form the valence top here or mix into it, where a real crystal's doesn't.", "The remaining notes are on the crystal's structure and ground state.", "The gap in r²SCAN is typically 20 to 30% too narrow, by our tests."], "caution": "Some of these results are doubtful; see the notes after them.", "structure": {"cell": {"a": 9.918, "c": 7.051}, "sites": [["Lu", "6c", 0.0694, 0.5262, 0], ["Se", "2b", "1/3", "2/3", 0.5943], ["Se", "6c", 0.1374, 0.2999, 0.2798], ["O", "6c", 0.0812, 0.7231, 0.4442], ["O", "6c", 0.0915, 0.4466, 0.2949], ["O", "6c", 0.1236, 0.7646, 0.0712], ["O", "6c", 0.1585, 0.5428, 0.7015], ["F", "2b", "1/3", "2/3", 0.0308]], "relaxed_in": "r²SCAN", "starting_structure": "a measured one from the Crystallography Open Database"}, "values": {"electron_mass_mₑ": 6.8, "electron_masses_by_direction_mₑ": {"in the ab plane": 6.8, "along c": 6.8}, "electron_density_of_states_mass_mₑ": 7.1, "effective_density_of_conduction_states_at_300_K_per_cm3": 4.7e+20, "conduction_bottom_at": "Γ", "distance_to_the_next_conduction_band_eV": 0.0, "hole_mass_mₑ": 7.8, "hole_masses_by_direction_mₑ": {"in the ab plane": 12, "along c": 4.6}, "hole_density_of_states_mass_mₑ": 8.2, "effective_density_of_valence_states_at_300_K_per_cm3": 5.9e+20, "valence_top_at": "Γ", "distance_to_the_next_valence_band_eV": 0.0}, "ground_state": {"method": "r²SCAN", "program": "dft", "energy_above_hull_meV_per_atom": 0, "magnetic_order": "none"}, "notes_on_the_results": {"notes": ["Two bands meet at the valence top, to within 5 meV."], "on_the_method": {"known_error": "We have no test on bands as narrow as its electrons' and holes', whose masses depend strongly on the functional, and whose real carriers often hop as small polarons."}}, "run_times": {"this_property": ["r²SCAN single point with band energies, 5 runs (40 atoms, 36 k-points): from 30 s (bands at 20 k-points) to 5.3 min (bands at 320 k-points) on 16 vCPUs (Intel Xeon), summing to 14 min.", "r²SCAN single point with band energies (40 atoms, 36 k-points, bands at 1 k-point): 51 s on 4 vCPUs (Intel Xeon).", "BoltzTraP2, band interpolation and Boltzmann transport (40 atoms, 16 bands, 212 irreducible k-points): 5 s on 4 vCPUs (Intel Xeon).", "Together these used 3.7 vCPU-hours."]}}